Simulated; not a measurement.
{"formula": "AgGaO2", "space_group": "Pna2_1", "property": "vacancy", "of": {"defect": "Ga vacancy", "ends_as": "Ag on Ga's site beside a vacancy of Ag", "charge": 0}, "method": {"name": "r²SCAN supercell, relaxed in a fixed cell", "program": "dft", "known_error": "In 25 pure metals the vacancy's energy was 0.3 eV from the measured one on average and up to 1.1 eV off, and five vacancies other than O's in compounds with a gap were 0.2 to 1.1 eV too low; no alloy or metallic compound was checked, and of magnetic compounds only two oxides, whose O vacancies were 0.3 and 0.9 eV too high."}, "notes": ["Those differ slightly, which adds to the error of any difference between the runs, and can by itself fail a check.", "It is in a supercell of 64 atoms that repeats every 10.6 Å.", "In the compound the chemical potential of Ga is at most its element's, and wherever it is lower, the vacancy costs less by as much.", "Only the neutral defect was calculated, though in a crystal with a gap a charged one may cost less.", "The remaining notes are on the crystal's structure and ground state.", "A real form can lie above another if it is made at high pressure or temperature. DFT can also misrank two forms, as r²SCAN puts rutile above anatase, and hcp Co above bcc.", "r²SCAN puts Cu's and Ag's filled d levels too high, so such a compound's gap is typically 0.8 to 1.5 eV too narrow, and can close."], "caution": "Some of these results are doubtful; see the notes after them.", "structure": {"cell": {"a": 5.531, "b": 7.161, "c": 5.504}, "sites": [["Ag", "4a", 0.0479, 0.1292, 0], ["Ga", "4a", 0.0624, 0.6243, 0.0035], ["O", "4a", 0.0395, 0.5814, 0.3327], ["O", "4a", 0.1173, 0.1669, 0.4267]], "relaxed_in": "r²SCAN", "starting_structure": "a measured one from the Crystallography Open Database"}, "values": {"formation_energy_with_its_atom_put_in_its_element_eV": 7.53, "the_same_with_no_atom_moved_eV": 9.81, "element_as": "α-Ga (space group Cmce)", "change_of_net_moment_muB": 1.0}, "ground_state": {"method": "r²SCAN", "program": "dft", "energy_above_hull_meV_per_atom": 89, "magnetic_order": "none"}, "notes_on_the_results": {"notes": ["Relaxing moves the nearest atoms: 4 O by 0.07 to 0.35 Å outwards. One Ag atom moves into the empty site and leaves its own, so the defect is an antisite beside a vacancy of Ag. The distances that shorten by 0.4 Å or more, to under 3.6 Å, are 1 Ag–O from 2.48 to 2.00 Å, 1 Ag–Ag from 3.36 to 2.77 Å, 1 Ag–O from 3.19 to 2.03 Å, 1 Ag–O from 4.69 to 2.17 Å, 1 Ag–O from 4.81 to 2.39 Å, 1 Ag–Ag from 6.00 to 3.46 Å and 6 more, which may include new bonds.", "The crystal's gap in r²SCAN is 0.72 eV, and the vacancy leaves 1.0 empty states in it, about 0.3 eV above the valence band. Further empty levels lie down to about 0.1 eV under the conduction band, and its filled levels lie up to about 0.2 eV above the valence band.", "Many real oxides, nitrides and halides trap a hole on one or two anions beside a cation's vacancy, and a functional without exact exchange tends to spread it. So such a vacancy's empty levels may lie much deeper in the gap, and nothing here shows that it is a shallow acceptor.", "A learned potential (PET-OMat) gave DFT its first guess. It also pushed the atoms around this vacancy to look for other minima, and the lowest that it reached in that way led DFT to a higher form. Four further starting structures for DFT had a new bond between two of the vacancy's anions. Those gave no clearly lower form. The potential also relaxed nearby atoms of other elements into the empty site. Only its lowest result was a further starting structure for DFT, with one Ag moved in from 3.5 Å away. That led to the lowest form, in which that Ag ends 0.6 Å from the site. No run began with a new bond between the anions around the site that the Ag left, which might lower the form with the moved Ag. A form with the site still empty could persist behind a barrier, which wasn't calculated. Such a search can miss a still lower form. Also relaxed: the same site from a pushed guess, 0.48 eV higher (its largest move is Ag's 1.44 Å and its shortest new contact is Ag–O at 2.33 Å); the same site from its first guess, 0.50 eV higher (its largest move is Ag's 1.38 Å and its shortest new contact is Ag–O at 2.22 Å); the same site from a starting structure with bonded anions, 1.35 eV higher (its largest move is Ag's 1.75 Å, its shortest new contact is O–O at 1.37 Å and its highest filled level lies about 0.5 eV above the valence band); the same site from a starting structure with bonded anions, 1.73 eV higher. Part of that comparison is only on the relaxation's coarser k-points.", "The remaining notes are on the crystal's structure and ground state.", "The crystal lies 89 meV per atom above another structure of this formula, one from the Materials Project in space group P6_3/mmc."]}, "run_times": {"this_property": ["The learned potential PET-OMat, relaxations of a supercell with a vacancy (63 atoms, 1 defect position): 2.5 min on 16 vCPUs (AMD EPYC).", "r²SCAN relaxation in a fixed cell, 17 runs (16 k-points): from 68 s (63 atoms, 6 steps) to 5.2 min (63 atoms, spin-polarised, 12 steps) on 16 vCPUs, summing to 45 min.", "r²SCAN single point, 16 runs (63 atoms, spin-polarised): from 64 s (16 k-points) to 6.2 min (48 k-points) on 16 vCPUs, summing to 31 min.", "r²SCAN single point, 7 runs: from 14 s (16 atoms, 64 k-points) to 52 min (63 atoms, 16 k-points, spin-polarised) on 4 vCPUs, summing to 2.2 h.", "r²SCAN single point (63 atoms, 16 k-points, spin-polarised): 7.2 min on 16 vCPUs (AMD EPYC).", "Together these used 32 vCPU-hours.", "Its runs, timed or not, include those on the perfect crystal, but not any shared ones behind its element's energy.", "Besides those, the learned potential PET-OMat, relaxations with an atom of another element moved into the empty site: 6 min on 16 vCPUs (AMD EPYC), for 64 vacancies at once."]}}